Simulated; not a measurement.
{"title": "A matched pair for the selective deposition of Ru: RuCp₂, with BuSH as the inhibitor, on TiN(100) and on SiO₂", "precursor": "RuCp₂ [bis(cyclopentadienyl)ruthenium]", "inhibitor": "BuSH [butanethiol]", "co-reactant": "H₂ [hydrogen]", "series": ["Selective deposition: each precursor, after BuSH [butanethiol], on two surfaces. The first is bare TiN(100), and the second is amorphous SiO₂ with 4.1 OH per nm²", "Selective deposition: RuCp₂ [bis(cyclopentadienyl)ruthenium], after each inhibitor, on two surfaces. The first is bare TiN(100), and the second is amorphous SiO₂ with 4.1 OH per nm²"], "method": "Plane-wave PAW DFT, on periodic slabs. Learned potentials quenched any glass and proposed the poses and paths, and r²SCAN+rVV10 refined the lowest, so it gives the structures, bond lengths and charges. The other functionals' energies are single points on those structures, with hybrids only where the slab has a gap. A lower pose or path may exist, and only a few sorts of first reaction were searched. On a layer those were up to three sorts at what is left of the surface, and one attack on the inhibitor.", "known_errors": "Such calculations failed our test of whether they predict a measured selectivity. A kinetic rule, which we fixed beforehand, turned their energies into a call of growth on one surface, on the other, or with no selectivity. It was right for 22 of 50 published cases (44%), where always saying “no selectivity” is right for 25. Of the 25 selective cases it got 6 and had 3 backwards, and it called 9 of the other 25 selective. Where all the functionals agreed it was right for 19 of 38. On 24 further cases it got 11, as does that same guess. This tests the slabs, the energies and that rule together, and says nothing of any one energy's accuracy. The simpler comparisons of rates that are given here weren't tested themselves, and neither they nor the methods' agreement should be read as a forecast of whether or where a film grows. Each surface is one small, ideal patch, which is taken to stay as it is. A rate is that of the most reactive site that was found, however scarce, so a face with few such sites can seem as reactive as one with many. Steps, grain boundaries, dirt, later reactions, the precursor's decomposition in the gas and the growth of nuclei are left out, so a ratio of first steps' rates isn't a film's selectivity. This method's transition states missed our check against measurements: r²SCAN+rVV10 put 18 of 19, mostly of small molecules on silicon and metals, lower against the gas than experiments do, and was off by 0.38 eV on average (76% of their mean size, or 3.7 decades in a rate at 250 °C), and rev-vdW-DF2 by 0.30 eV (59%). A second check judged r²SCAN+rVV10's mean errors by pass marks that we fixed beforehand. Its measurements are mostly of small molecules, and its desorptions mostly of weakly bound ones, near 200 K. The 55 free-energy barriers to desorption from metals were 22% off, mostly too high, which passes, but is no better than guessing one value for all (rev-vdW-DF2 was 30% off, mostly too low, and misses). Without Au and Ag r²SCAN+rVV10's error is 32%, which would miss. The 31 on bare oxides and graphite were 18% off, which passes (rev-vdW-DF2 was 29% off, and misses). The 20 prefactors of desorption were 1.5 decades off, mostly too high, which only just passes, but is no better than guessing one value for all. The 16 free-energy barriers to a first reaction on metals were 26% off, mostly too low, which misses (rev-vdW-DF2 was 26% off, mostly too low, and misses). The 14 free-energy barriers to a layer's decomposition on metals were 51% off, mostly too high, which misses, and is no better than guessing one value for all (rev-vdW-DF2 was 50% off, and misses). The worst was four times too high, in a perfect layer that left its fragments no free site, and 3 more layers gave no value. The 10 chances that a precursor reacts at a collision were 4.2 decades off, too high in 8, which misses, and is no better than guessing one value for all (rev-vdW-DF2 was 4.0 decades off, too high in 8, and misses). About half of those references are our estimates from the dose that saturates a face, whereas the calculation is for its best site. The 12 chances that H₂ or CH₄ reacts at a collision with a metal were 1.6 decades off, too high in 12, which passes (rev-vdW-DF2 was 1.0 decades off, too high in 10, and passes). The 43 full layers' densities were 27% off, which misses. On metals the outcome was right for 42 of 43 molecules that react on heating, and 18 of 27 that leave whole, which misses. Another 5 of its slowest cases hadn't ended. No rate was checked for a precursor of Mo, Ru or Hf, on a native oxide, or for any precursor on a layer. The SiO₂ slab isn't in its lowest form. The values here count from the slab as it was prepared, unless they say otherwise.", "definitions": "Energies are electronic ones, in eV, with no zero-point term. A binding energy, a top and a reaction energy count from the surface and the molecule apart, and are negative where they lie lower. A reaction's top is its highest saddle, or what stands in for one, and its products may lie higher still. Its barrier is that top above the whole molecule's bound state, as it's given. No barrier was searched between that state and the gas or a path's start, so the desorption barrier is taken as the binding's size. A reaction's values are those of the site where its path was followed, and its product may lie lower at another. A table of the fastest reaction's rates takes each method's own fastest at each temperature. But on a layer each reaction's way in from the gas was followed too, and gives the top where it's the harder step. A layer's loss counts from the intact layer, with any co-reactant apart. It's that of one of the better-held molecules, so a weaker one may go sooner, and the last ones later. A method that has no value for it is given r²SCAN+rVV10's in the fates. Those and the uptakes are a freshly dosed layer's, before any co-reactant. A star marks what is bound to the surface, and ·H a molecule or ligand that has taken up a hydrogen.", "rates": {"about": "Rates are by transition-state theory, from each named method's energies on r²SCAN+rVV10's structures, with a value for each temperature. The spread is the range of the methods' logarithms. rev-vdW-DF2 and optB88-vdW are close kin, so their agreement shows little. Gases are ideal, with their translation, rigid rotation, symmetry number and spin. Calculated vibrations are r²SCAN+rVV10's harmonic ones, of the whole molecule and of the surface's light atoms that it engages. A small imaginary one counts as real, and any under 50 cm⁻¹ is raised to that. Estimated vibrations come from a rule of ours, which turns a gas's rigid motions into soft vibrations and is fitted to calculated ones, so their prefactors are only typical ones. On 919 calculated states, most of them outside that fit, it misses the free energy's thermal part by 12% on average (about 13-fold in a rate at 280 °C), and by far more with bulky ligands, so it's shifted to match a like calculated state where there is one. For a bulky precursor that is bonded or reacting on an insulator's layer, that shift instead comes from fits of ours to how tightly its structure is held, made on about 4,000 calculated states. With each face left out in turn, they miss those states' thermal part by 5% on average (about threefold in a rate at 250 °C). They're less sure in the most crowded states, and at a top that is no saddle. On a conductor's layer the same fits are used, and are less sure, since they were made on insulators. They're corrected there by half of their mean miss on the clean face, for that precursor or else for others. Every site is taken to cover 0.2 nm², to match the calculated one, to ignore its neighbours and to trap each molecule that strikes it while it's empty. Desorption follows from that by detailed balance. “At once” marks a constant over kT/h, about 10¹³ s⁻¹, where this theory fails and no spread is given. A reaction's rate is how fast an unreacted site is converted for good, if that were its only reaction. A product can fall back until its by-product leaves, or until a further step uses it up, which is assumed to take a second. Only the time that a site spends unreacted is counted, so a rate can exceed that step's. A layer's group that leaves as a molecule counts as lost only once it's in the gas. An H atom that splits off an arriving molecule on a metal is assumed not to return. The rate includes the wait for a molecule, so it can't exceed the collisions, and methods that all reach that limit may still differ on the barrier. Tunnelling, other conformers and a weakly bound molecule's free gliding are left out, so the spread isn't the whole error. These are single steps on an ideal face, and not rates of growth.", "celsius": [150, 250, 350], "pressures_Pa": {"precursor": 10, "inhibitor": 100, "co-reactant": 100}}, "surfaces": {"TiN(100)": {"is": "bare TiN(100)", "work_function_eV": {"r²SCAN+rVV10": 2.79}}, "SiO₂": {"is": "amorphous SiO₂ with 4.1 OH per nm²", "note": "This is one patch of 1.5 nm² of one glass, whose sites differ from each other and from other patches'. It has strained small rings, and hollows about 5 Å deep.", "slab's_band_edges_from_the_vacuum_eV": {"r²SCAN+rVV10": {"highest_filled": -8.15, "lowest_empty": -1.93}, "HSE06-D3(BJ)": {"highest_filled": -9.09, "lowest_empty": -1.75}}}}, "inhibitor_on_the_clean_surfaces": {"TiN(100)": {"whole_molecule": {"shortest_distances_Å": {"its S to the face's Ti": 2.68}, "bader_charge_of_the_bound_molecule_e": -0.04, "binding_energy_eV": {"r²SCAN+rVV10": -1.06, "rev-vdW-DF2": -0.93, "optB88-vdW": -1.07, "spread": "0.14 eV (13%)"}, "vibrations": "calculated", "desorption": {"log10_prefactor_per_second_at_250_C": 17.6, "log10_rate_constant_per_second": {"r²SCAN+rVV10": [6.0, 8.3, 9.8], "rev-vdW-DF2": [7.6, 9.6, 10.8], "optB88-vdW": [5.9, 8.2, 9.7], "spread": [1.7, 1.4, 1.1]}}}, "fastest_reaction_by_r²SCAN+rVV10_at_250_C": {"equation": "BuSH → SBu* + H*, by S–H scission, with the H going to the face's N", "doubts": ["Some of these results are doubtful; see the notes after them."], "sort": "scission of its S–H bond at the face's N", "lengths_at_its_top_Å": {"S–H, parting": 1.55, "H–N, forming": 1.45}, "bader_charge_of_the_gas's_atoms_at_its_end_e": -0.27, "vibrations": "calculated and estimated", "log10_prefactor_per_second_at_250_C": 13.4, "notes_on_the_results": {"doubts": ["By r²SCAN+rVV10 at 250 °C its H could return within a second, so its rate holds only if that H is carried off."]}}, "other_reactions": [{"equation": "BuSH → SBu* + H*, by S–H scission, on the face's metal atoms"}, {"equation": "BuSH → SH* + C₄H₉*"}]}, "SiO₂": {"cell": "1.45 nm², 101 atoms before the gas, 1×1 k-points and 540 eV", "whole_molecule": {"shortest_distances_Å": {"its S to the face's H": 2.17}, "bader_charge_of_the_bound_molecule_e": 0.09, "binding_energy_eV": {"r²SCAN+rVV10": -0.94, "rev-vdW-DF2": -0.9, "optB88-vdW": -1.14, "HSE06-D3(BJ)": -1.03, "ωB97M-V": -0.94, "spread": "0.24 eV (26%)"}, "vibrations": "calculated", "desorption": {"log10_prefactor_per_second_at_250_C": 17.4, "log10_rate_constant_per_second": {"r²SCAN+rVV10": [7.6, 9.5, 10.8], "rev-vdW-DF2": [8.1, 9.9, 11.1], "optB88-vdW": [5.2, 7.5, 9.1], "HSE06-D3(BJ)": [6.5, 8.6, 10.0], "ωB97M-V": [7.6, 9.5, 10.8], "spread": [2.9, 2.4, 2.0]}}}, "fastest_reaction_by_r²SCAN+rVV10_at_250_C": {"equation": "OH* + BuSH → SBu* + H₂O", "sort": "condensation of its S–H with the face's O–H group", "lengths_at_its_top_Å": {"S–H, parting": 1.68, "Si–O, parting": 1.74, "H–O, forming": 1.16, "Si–S, forming": 2.47}, "desorption_barrier_of_the_by_product_eV": {"r²SCAN+rVV10": 0.2, "rev-vdW-DF2": 0.06, "optB88-vdW": 0.13, "HSE06-D3(BJ)": 0.06, "ωB97M-V": 0.17, "spread": "0.14 eV (70%)"}, "vibrations": "calculated", "log10_prefactor_per_second_at_250_C": 11.9}, "other_reactions": [{"equation": "BuSH → SBu* + H*, by S–H scission, opening one of the face's Si–O bonds", "notes_on_the_results": {"doubts": ["At 250 °C its product mostly falls back.", "A path with a saddle 0.12 eV lower was passed over, for its poorer product or its other stages."]}}]}}, "inhibitor_layers": {"TiN(100)": {"form": "a layer of C₄H₉S from BuSH, held by S–Ti bonds (BuSH → C₄H₉S* + ½ H₂)", "doubts": ["Some of these results are doubtful; see the notes after them."], "molecules_in_the_cell": 10, "molecules_per_nm2": 5.6, "height_Å": 7.6, "bonds_to_the_face": {"S–Ti": {"for_each_molecule": 1.8, "mean_Å": 2.59}}, "share_of_the_face_hidden_from_above": 1.0, "widest_opening_from_above_Å": 0.1, "widest_opening_with_one_missing_Å": 0.3, "energy_of_adding_the_first_eV": {"r²SCAN+rVV10": -1.57, "rev-vdW-DF2": -1.33, "optB88-vdW": -1.49, "spread": "0.24 eV (15%)"}, "loss_by_heat": {"equation": "C₄H₉S* → C₄H₉* + S*", "doubts": ["Like thiolates on this face pass their alkyl to a neighbour's S, over far lower tops. No such path was calculated here, so the layer may go sooner than this.", "Some of these results are doubtful; see the notes after them."], "reaction_energy_eV": {"r²SCAN+rVV10": 2.25, "rev-vdW-DF2": 2.47, "optB88-vdW": 2.38, "spread": "0.22 eV (10%)"}, "vibrations": "calculated and estimated", "notes_on_the_results": {"doubts": ["By r²SCAN+rVV10 at 250 °C its product mostly falls back, so its rate of crossing is an upper limit on its decomposing by this path.", "A stretch of its way has no located saddle, and a higher one may lie there.", "In C₄H₉S* → C₄H₉* + S* nothing was followed to the gas. Its products lie where the path ended, which may be far above their lowest places. So the molecule may decompose nearly as fast as it crosses that top.", "The layer is crowded, in that its weakest molecule gains up to 0.6 eV less than a lone one in r²SCAN+rVV10. Any one molecule's loss can relieve that, so a fast loss may only thin the layer."]}}, "loss_by_H₂": {"equation": "C₄H₉S* + H₂ → BuSH + H* (one of its paths)", "doubts": ["Some of these results are doubtful; see the notes after them."], "vibrations": "calculated", "notes_on_the_results": {"doubts": ["A stretch of its way has no located saddle, and a higher one may lie there.", "This is of H₂'s binding. No bound state of the whole molecule was found.", "The layer is crowded, in that its weakest molecule gains up to 0.6 eV less than a lone one in r²SCAN+rVV10. Any one molecule's loss can relieve that, so a fast loss may only thin the layer."]}}, "notes_on_the_results": {"doubts": ["The program warned of the cell with 8 molecules (density in vacuum).", "The program warned of the cell with 10 molecules (density in vacuum).", "The program warned of the cell with 11 molecules (density in vacuum)."]}}, "SiO₂": {"form": "a layer of C₄H₉S from BuSH, held by S–Si bonds, in place of some of the face's OH (BuSH + OH* → C₄H₉S* + H₂O)", "molecules_in_the_cell": 5, "molecules_per_nm2": 3.4, "height_Å": 3.5, "bonds_to_the_face": {"S–Si": {"for_each_molecule": 1.0, "mean_Å": 2.11}}, "share_of_the_face_hidden_from_above": 0.94, "widest_opening_from_above_Å": 1.6, "widest_opening_with_one_missing_Å": 2.4, "face's_protons_left_in_the_cell": {"O–H": 1}, "energy_of_adding_the_first_eV": {"r²SCAN+rVV10": 0.24, "rev-vdW-DF2": 0.19, "optB88-vdW": 0.06, "HSE06-D3(BJ)": 0.06, "ωB97M-V": 0.2, "spread": "0.18 eV (75%)"}, "notes_on_the_results": {"doubts": ["By r²SCAN+rVV10 this form wouldn't be taken up in 100 s at 100 Pa and then stay for a second, between 100 and 300 °C, so the layer may not form.", "At 200 °C, with the inhibitor at 100 Pa and what it gives off at 0.1 Pa, this layer's free energy is about 1.7 eV a cell above that of the clean face, by r²SCAN+rVV10 and a lone molecule's thermal terms. So it would fill only with more of the inhibitor, or less of that gas."]}}}, "precursor_on_a_full_layer": {"TiN(100)": {"cell": "1.78 nm², with 300 atoms in the slab and its layer, 2×2 k-points and a cutoff of 510 eV", "not_searched": ["The clean face's reaction RuCp₂ → Ru(C₅H₅)* + C₅H₅* wasn't searched here."], "whole_molecule": {"shortest_distances_Å": {"its Ru to an inhibitor's H": 3.16}, "height_of_its_Ru_above_the_undisturbed_layer's_highest_heavy_atom_Å": 3.6, "bader_charge_of_the_bound_molecule_e": 0.01, "binding_energy_eV": {"r²SCAN+rVV10": -0.46, "rev-vdW-DF2": -0.39, "optB88-vdW": -0.58, "spread": "0.19 eV (41%)"}, "vibrations": "estimated", "desorption": {"log10_prefactor_per_second_at_250_C": 16.3, "log10_rate_constant_per_second": {"r²SCAN+rVV10": [12.2, 13.0, "at once"], "rev-vdW-DF2": ["at once", "at once", "at once"], "optB88-vdW": [10.7, 11.8, 12.5]}}}, "notes_on_the_results": {"doubts": ["The search met a form of the layer that lies 0.61 eV below the one that it was given, and its energies count from that."]}}, "SiO₂": "It wasn't calculated, since this layer isn't shown to stay at any of these temperatures, by any of the methods."}, "precursor_on_a_layer_with_one_molecule_missing": {"TiN(100)": {"cell": "1.78 nm², with 286 atoms in the slab and its layer, 2×2 k-points and a cutoff of 510 eV", "not_searched": ["The clean face's reaction RuCp₂ → Ru(C₅H₅)* + C₅H₅* wasn't searched here."], "whole_molecule": {"shortest_distances_Å": {"its H to an inhibitor's C": 2.72}, "height_of_its_Ru_above_the_undisturbed_layer's_highest_heavy_atom_Å": 2.8, "bader_charge_of_the_bound_molecule_e": 0.02, "binding_energy_eV": {"r²SCAN+rVV10": -0.54, "rev-vdW-DF2": -0.47, "optB88-vdW": -0.66, "spread": "0.19 eV (35%)"}, "vibrations": "estimated", "desorption": {"log10_prefactor_per_second_at_250_C": 16.3, "log10_rate_constant_per_second": {"r²SCAN+rVV10": [11.2, 12.2, 12.9], "rev-vdW-DF2": [12.1, 12.9, "at once"], "optB88-vdW": [9.7, 11.0, 11.8], "spread": [2.4, 1.9, null]}}}, "other_reactions": [{"equation": "RuCp₂ → C₁₀H₉Ru* + H*, by C–H scission, with the H going to the face's N", "doubts": ["Its way in between the inhibitors wasn't followed all the way from the gas, and may have a higher point.", "Some of these results are doubtful; see the notes after them."], "r²SCAN+rVV10": {"reaction_energy_eV": 2.4}, "notes_on_the_results": {"doubts": ["At 250 °C its product mostly falls back.", "Its saddle wasn't followed down to the reactants and the products.", "The search met a form of the layer that lies 0.19 eV below the one that it was given, and its energies count from that.", "Other bonds changed too, or an inhibitor was pushed up, and the energies include that."]}}], "notes_on_the_results": {"doubts": ["The search met a form of the layer that lies 0.19 eV below the one that it was given, and its energies count from that."]}}, "SiO₂": "It wasn't calculated, since this layer isn't shown to stay at any of these temperatures, by any of the methods."}, "comparison": {"about": "These are calculated steps on ideal slabs, and no forecast of whether or where a film grows, even where the methods agree. A rule that we built on such steps called 22 of 50 published cases of selective deposition rightly (44%), where always saying “no selectivity” gets 25. What follows comes from the same states as the rates above. The precursor's uptake is how often an empty site gains it for at least a second. Where the bound molecule stays that long, every collision is assumed to count, less any that a calculated saddle before that state turns back. Otherwise it's the collisions times the chance of its likeliest reaction that leaves its central atom there. It has a range where a product can fall back or carry that atom off, or where the whole molecule, if it ignored its neighbours, would fill most sites but leaves within a second, as the further step that uses that state up takes a second or no time. Where r²SCAN+rVV10 has a by-product leave within that second, its calculated exit is the further step, and gives no range. By our own criterion the inhibitor stays where a lone molecule takes the layer's form within 100 s at 100 Pa, and then can't return to the gas within a second. A form that loses an H to a metal, or an acidic one to a bare metallic nitride's N or a metal's adsorbed O (whose hop to the metal is assumed), stays instead unless it's over 0.2 eV uphill in free energy, with that H adsorbed or gone as H₂ at 0.1 Pa, and always where we lack the H's energy. The layer is then taken to be complete, unless heat removes one of its molecules, or takes one over the top of a scission on a metal (other than a β hydrogen's), within a second, which may only thin it, and the precursor then has no rate. Nor has it where a form that wouldn't last crosses such a top, or loses one of two fragments other than H, sooner than it returns to the gas. Otherwise, where no form stays the surface is taken to be clean, though a few molecules may still break there, and where only another form does, whose layer wasn't calculated, the precursor has no rate. A layer is full by our own cut-off on what a further molecule gains, and a missing molecule's site is as it was before the inhibitor came. Further bonds, cross-links and reactions of a molecule's leftover ligands are left out, and only a few sorts of loss were searched. A form that has given off a by-product is assumed not to return, though on a hydroxylated oxide it might, by taking a neighbouring OH's proton.", "the_inhibitor's_fate": {"TiN(100)": {"note": "These leave out a possible way of decomposing, which wasn't searched.", "r²SCAN+rVV10": ["stays", "stays", "stays"], "rev-vdW-DF2": ["stays", "stays", "stays"], "optB88-vdW": ["stays", "stays", "stays"]}, "SiO₂": {"r²SCAN+rVV10": ["reacts too slowly to stay", "reacts too slowly to stay", "reacts too slowly to stay"], "rev-vdW-DF2": ["reacts too slowly to stay", "reacts too slowly to stay", "reacts too slowly to stay"], "optB88-vdW": ["reacts too slowly to stay", "reacts too slowly to stay", "reacts too slowly to stay"], "HSE06-D3(BJ)": ["reacts too slowly to stay", "reacts too slowly to stay", "reacts too slowly to stay"], "ωB97M-V": ["reacts too slowly to stay", "reacts too slowly to stay", "reacts too slowly to stay"]}}, "log10_of_the_precursor's_uptake_on_TiN(100)_over_that_on_SiO₂": {"without the inhibitor": {"r²SCAN+rVV10": ["0.6 to 11.5", "4.5 to 9.3", "3.1 to 7.2"], "rev-vdW-DF2": ["0.2 to 9.5", "3.5 to 7.5", "2.3 to 5.7"], "optB88-vdW": ["-2.6 to 6.6", "2.0 to 5.6", "1.1 to 4.1"], "spread": [3.7]}}, "at_250_C": {"the inhibitor": "By r²SCAN+rVV10, on TiN(100) the inhibitor stays, and on SiO₂ it reacts too slowly to stay. On TiN(100) the layer's form lasts only if the H that it loses is carried off. On TiN(100) the layer may decompose far sooner than calculated, by a scission that wasn't searched.", "without the inhibitor": "By r²SCAN+rVV10, on TiN(100) the precursor is taken up by reacting (RuCp₂ → C₁₀H₉Ru* + H*, by C–H scission, on the face's metal atoms), at about 10^-6 s⁻¹, or at about 10^-1 s⁻¹ if the product of another path (RuCp₂ → C₁₀H₉Ru* + H*, by C–H scission, with the H going to the face's N), which can fall back, is used up at once. On TiN(100) that holds only if the H that it loses doesn't return. On SiO₂ the precursor is taken up by reacting (O–H* + RuCp₂ → O–Ru(C₅H₅)* + CpH), at under 10^-10 s⁻¹. Its calculated uptake is at least tenfold faster on TiN(100) by all 3 methods."}}, "run_times": {"about": "Measured hours of all the calculations that this pair draws on, most of which other records share. A card is a GPU.", "programs": ["dft", "dft", "PET-MAD-S 1.6.0", "simple-dftd3 1.7"], "r²SCAN+rVV10": {"core_hours": 2037.02, "card_hours": 0.26}, "rev-vdW-DF2": {"core_hours": 178.92}, "optB88-vdW": {"core_hours": 238.85}, "HSE06-D3(BJ)": {"core_hours": 0.23, "card_hours": 0.13}, "ωB97M-V": {"core_hours": 0.68, "card_hours": 0.25}, "searches, and other runs": {"core_hours": 1020.32, "card_hours": 0.26}}}